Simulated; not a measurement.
{"formula": "Sc4Hf3TiN8", "space_group": "R-3m", "property": "orbital make-up of the electronic states", "method": {"name": "r²SCAN, with Löwdin's projections of the states", "program": "our DFT code", "known_error": "In our tests on 61 crystals, our DFT code and VASP agreed within 0.05 eV on a centre and 1 point on a share nine times in ten, but another choice of orbitals often changes a share by 10 to 60% of itself, and typically moves a centre by 0.1 eV, or by 0.3 for an early metal's d and 0.7 for a metal's p."}, "notes": ["Our DFT code projects the states on free atoms' orbitals, made orthogonal by Löwdin's method, and our own script averages over energy, so counts and shares are approximate.", "A shell's centre is the mean energy of the middle 80% of its filled states, over all its element's atoms, and its marks are the means around their 10% and 90% points. Its count includes its share of the bonds, so a formally empty shell has one too.", "What a shell has below the lowest energy that is counted, as in the 2s bands of N, O and F, is left out, so its count can be short.", "Energies are from the Fermi level, and states are counted down to −12 eV. A shell may have gaps between its marks, so its centre is a mean and needn't be a level. Weight in a distant band can pull a mark far out, and the centre too.", "Densities of states are of both spins, and are converged to about 5%, except beside narrow peaks and in dips. Those at the Fermi level are averaged over about 0.1 eV, so beside a steep edge they take in its tail.", "The rest of the states lies in shells that aren't named, such as most elements' outer s, or in no orbital, as between the atoms. Most metals' empty p shells aren't projected on, so their neighbours' counts and shares take in part of that weight.", "The d shell of Sc is wide enough to take in part of the neighbours' states, so its weight in the filled states and at the Fermi level can be too high.", "These states are calculated without spin–orbit coupling, which would split Hf 5d."], "structure": {"cell": {"a": 6.321, "c": 15.545}, "sites": [["Sc", "3a", 0, 0, 0], ["Sc", "9e", 0.5, 0, 0], ["Hf", "9d", 0.5, 0, 0.5], ["Ti", "3b", 0, 0, 0.5], ["N", "6c", 0, 0, 0.2485], ["N", "18h", 0.1653, 0.8347, 0.5811]], "relaxed_in": "r²SCAN", "starting_structure": "a calculated one from the Alexandria database"}, "values": {"filled_shells": {"Sc 3d": {"electrons_per_atom": 1.5, "centre_eV": -4.16, "lower_mark_eV": -6.4, "upper_mark_eV": -0.6}, "Hf 5d": {"electrons_per_atom": 2.2, "centre_eV": -4.89, "lower_mark_eV": -6.8, "upper_mark_eV": -1.0}, "Ti 3d": {"electrons_per_atom": 2.4, "centre_eV": -3.55, "lower_mark_eV": -6.0, "upper_mark_eV": -0.3}, "N 2p": {"electrons_per_atom": 4.2, "centre_eV": -4.93, "lower_mark_eV": -6.6, "upper_mark_eV": -3.5}}, "states_at_the_fermi_level_per_eV_per_atom": 0.26, "mean_states_per_eV_per_atom_in_ranges_from_the_fermi_level": {"−1.5 to 0 eV": 0.15, "−0.3 to 0 eV": 0.24, "0 to 0.3 eV": 0.28, "0 to 1.5 eV": 0.35}, "shares_at_the_fermi_level_percent": {"Ti 3d": 28, "Sc 3d": 28, "Hf 5d": 25, "N 2p": 16, "the rest": 3}, "states_at_the_fermi_level_per_eV_per_atom_of_its_element": {"Sc 3d": 0.29, "Hf 5d": 0.35, "Ti 3d": 1.16, "N 2p": 0.084}}, "ground_state": {"method": "r²SCAN", "program": "our DFT code", "energy_above_hull_meV_per_atom": 16, "magnetic_order": "none"}, "notes_on_the_results": {"notes": ["Within 1.5 eV of the Fermi level the density of states, per eV and atom and averaged over about 0.1 eV, is highest (0.46) at +0.90 eV. Within 1.5 eV of the Fermi level it is lowest (0.066) at the lower end of that range."]}, "run_times": {"this_property": ["Our DFT code, r²SCAN single point with density of states (16 atoms, 7×7×7 k-mesh, 13×13×13 k-mesh for the density of states): 25 s on 16 vCPUs (AMD EPYC)."]}}